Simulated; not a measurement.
{"formula": "Y11Ni4Al9", "space_group": "Cmmm", "property": "plasma frequency and Fermi velocity", "method": {"name": "r²SCAN", "program": "The DFT code and BoltzTraP2 26.3.1", "known_error": "In our tests on 28 metals, its plasma frequencies missed the measured ones by 13% in the median and were mostly too high, most of all in the magnets Fe and FeSn, at 1.7 and 2.6 times the measured."}, "notes": ["BoltzTraP2 interpolated the bands from 560 irreducible k-points. The sums over the Fermi surface are at 300 K, without spin–orbit coupling. The plasma frequency is Drude's, unscreened. All electrons are taken to have one mean free path λ, which isn't calculated. Correlations that make electrons heavier are left out."], "structure": {"cell": {"a": 13.93, "b": 20.941, "c": 3.552}, "sites": [["Y", "2a", 0, 0, 0], ["Y", "4g", 0.3105, 0, 0], ["Y", "4i", 0, 0.1638, 0], ["Y", "4i", 0, 0.3743, 0], ["Y", "8p", 0.2422, 0.1712, 0], ["Ni", "8q", 0.1555, 0.3977, 0.5], ["Al", "2c", 0.5, 0, 0.5], ["Al", "8q", 0.1001, 0.2682, 0.5], ["Al", "8q", 0.1516, 0.0683, 0.5]], "relaxed_in": "r²SCAN", "starting_structure": "a calculated one from the Alexandria database"}, "values": {"plasma_frequency_eV": 2.48, "rms_fermi_velocity_1e5_m_per_s": 3.31, "resistivity_times_mean_free_path_1e-16_ohm_m2": 28.9, "lowest_plasma_frequency_eV": 1.43, "highest_plasma_frequency_eV": 3.63, "resistivity_times_mean_free_path_along_best_axis_1e-16_ohm_m2": 14.3, "resistivity_times_mean_free_path_along_worst_axis_1e-16_ohm_m2": 68.9}, "ground_state": {"method": "r²SCAN", "program": "dft", "energy_above_hull_meV_per_atom": 7, "magnetic_order": "none"}, "notes_on_the_results": {"notes": ["The plasma frequency is 3.63 eV along c, 1.79 along a and 1.43 along b, with a root mean square of 2.48. On their own k-mesh, these sums have 0.46 states per eV and atom at the Fermi level.", "The resistivity times λ is 14.3 × 10⁻¹⁶ Ω m² along c, 52.2 along a and 68.9 along b, with a harmonic mean of 28.9."]}, "run_times": {"this_property": ["r²SCAN single point with band energies, 7 runs (24 atoms, 108 k-points): from 16 s (bands at 36 k-points) to 65 s (bands at 320 k-points) on 16 vCPUs (AMD EPYC), summing to 5.2 min.", "BoltzTraP2, band interpolation and Boltzmann transport, 4 runs (24 atoms, 14 bands): from 4 s (36 irreducible k-points) to 4 s (560 irreducible k-points) on 4 vCPUs (AMD EPYC), summing to 16 s.", "Together these used 85 vCPU-minutes."]}}